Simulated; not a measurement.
{"formula": "K3Sc2UTe6", "space_group": "C2/m", "property": "effective masses", "method": {"name": "r²SCAN+rVV10 without spin–orbit coupling or phonons, as the bare bands' conductivity masses, averaged over each edge's carriers at 300 K", "program": "The DFT code and BoltzTraP2 26.3.1", "known_error": "We have no test on magnets or on bands as narrow as its holes', whose masses depend strongly on the functional, and whose real carriers often hop as small polarons."}, "notes": ["A carrier's mass is the harmonic mean over directions.", "The distance to the next band is the least at one k-point, among the states within 0.1 eV of the edge.", "The masses are averaged over magnetic domains.", "The moments are held in their order, which a real crystal may have lost at 300 K. Another order, even of nearly the same energy, can halve or double a heavy mass.", "Values are capped at 50 mₑ. A heavier mass is only rough, and the interpolation's noise can make it far too light.", "In reality an actinide's 5f bands are much changed by spin–orbit coupling and by correlation, which are left out, so the figures for any edge that is made of them are only a rough guide.", "The remaining notes are on the crystal's structure and ground state.", "A partly filled 5f shell has several states in r²SCAN, and a calculation can end in one that is up to 0.1 eV per atom above the lowest, with another gap and another ranking of the magnetic orders.", "The ground state's moments on uranium are the spins alone, without the orbital moments that spin–orbit coupling brings. The real moments on uranium, and their order, may be quite different, or they may vanish.", "r²SCAN+rVV10 can choose the wrong magnetic order, or give one to a crystal that really has none."], "caution": "Some of these results are doubtful; see the notes after them.", "values": {"electron_mass_mₑ": 0.74, "electron_masses_by_direction_mₑ": {"along b": 0.62, "at 9° from a": 0.64, "at 9° from the normal to the ab plane": 1.1}, "electron_density_of_states_mass_mₑ": 1.3, "effective_density_of_conduction_states_at_300_K_per_cm3": 3.9e+19, "distance_to_the_next_conduction_band_of_its_spin_eV": 0.01, "hole_mass_mₑ": 18, "hole_masses_by_direction_mₑ": {"along b": 10, "along a": 14, "normal to the ab plane": "over 50"}, "hole_density_of_states_mass_mₑ": 11, "effective_density_of_valence_states_at_300_K_per_cm3": 8.7e+20, "distance_to_the_next_valence_band_of_its_spin_eV": 0.0}, "structure": {"cell": {"a": 7.598, "b": 13.161, "c": 8.477, "beta": 107.46}, "sites": [["K", "2a", 0, 0, 0], ["K", "4g", 0, 0.3391, 0], ["Sc", "4h", 0, 0.1675, 0.5], ["U", "2d", 0, 0.5, 0.5], ["Te", "4i", 0.2169, 0, 0.7045], ["Te", "8j", 0.2448, 0.3244, 0.7067]], "relaxed_in": "r²SCAN+rVV10", "starting_structure": "a calculated one from the Alexandria database"}, "ground_state": {"method": "r²SCAN+rVV10", "program": "dft", "energy_above_hull_meV_per_atom": 10, "magnetic_order": "antiferromagnetic"}, "notes_on_the_results": {"notes": ["Holes: 10.2 mₑ along b, 14.5 along a and 420 normal to the ab plane, with a harmonic mean of 17.7. Their density-of-states mass, with all bands and valleys, is 10.6 mₑ. At the edge's own wavevector, the next band of its spin lies 0.06 eV lower. Among the states within 0.1 eV of the edge, that vertical distance falls to zero.", "The gap of these bands, 0.33 eV, is well under HSE06's, 1.28, so their edges may be other states than the real ones, or have other shapes.", "The magnetic cell is twice as large as the crystal's primitive cell. That folds the bands, so the next band can be the same one, brought from another wavevector.", "The remaining notes are on the crystal's structure and ground state.", "The ground state's band edges weren't searched for again with spin–orbit coupling, so its gap with that may be too wide.", "In r²SCAN+rVV10, a gap as narrow as this crystal's is often half the real one, or less."]}, "run_times": {"this_property": ["r²SCAN+rVV10 single point with band energies, 6 runs (24 atoms, 64 k-points, spin-polarised): from 3.5 min (bands at 38 k-points) to 8.5 min (bands at 267 k-points) on 16 vCPUs (Intel Xeon), summing to 36 min.", "BoltzTraP2, band interpolation and Boltzmann transport (24 atoms, 18 bands, 598 irreducible k-points): 23 s on 4 vCPUs (AMD EPYC).", "Together these used 9.7 vCPU-hours."]}}